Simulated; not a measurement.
{"formula": "Cs4U3S10", "space_group": "Cmcm", "property": "magnetic ground state among collinear orders", "method": {"name": "r²SCAN+rVV10", "program": "dft", "known_error": "On compounds of Ce, Yb and the actinides in our tests, it told rightly whether a magnet has a net moment or is an antiferromagnet in 29 of 41, and gave moments to 30 of 43 that have no magnetic order. Its competing phases and elements may have used any of our builds. Put on one zero, their energies agreed within 0.13 meV per atom in nine of ten, but about one magnetic run in fifty ended in another state."}, "notes": ["The moments are spins alone, and a site's is that within a sphere whose radius is about 0.4 of its atom's shortest bond.", "A label such as U2 counts that element's sites, in the structure's order.", "A partly filled 5f shell has several states in r²SCAN, and a calculation can end in one that is up to 0.1 eV per atom above the lowest, with another gap and another ranking of the magnetic orders. An order of the 5f electrons can distort a crystal far more here than it really does: in our tests it strained a cubic one by 3.5%.", "The moments on uranium are the spins alone, without the orbital moment, which opposes the spin and is usually as large or larger. The real moments on uranium, and their order, may be quite different, or they may vanish.", "r²SCAN puts the filled 5f levels of uranium too high and the empty ones too low, so the real gap may be much wider than r²SCAN's."], "caution": "Some of these results are doubtful; see the notes after them.", "values": {"magnetic_order": "antiferromagnetic", "kind_of_order_is_decided_in_this_method": true, "net_moment_μB_per_formula_unit": 0.0, "site_moments_μB": {"U2": [1.22, -1.22], "U3": [0.04, -0.04], "U1": [1.15, -1.15], "S3": [0.03, -0.03], "S1": [0.07, -0.07]}, "list_of_orders": [{"order": "spins opposed in all of the U2–U2 pairs at 5.22 Å, all of the U1–U2 pairs at 5.24 Å and none of the U1–U1 pairs at 9.28 Å", "energy_meV_per_magnetic_atom": -14.3}, {"order": "the ground state's order (spins opposed in all of the U2–U2 pairs at 5.22 Å, all of the U1–U2 pairs at 5.24 Å and all of the U1–U1 pairs at 9.28 Å)", "energy_meV_per_magnetic_atom": -14.2}, {"order": "spins opposed in half of the U2–U2 pairs at 5.22 Å, all of the U1–U2 pairs at 5.24 Å and all of the U1–U1 pairs at 9.28 Å", "energy_meV_per_magnetic_atom": -10.9}, {"order": "parallel spins", "energy_meV_per_magnetic_atom": 0}]}, "structure": {"cell": {"a": 7.376, "b": 37.985, "c": 7.376}, "sites": [["Cs", "4c", 0, 0.0459, 0.25], ["Cs", "4c", 0, 0.1818, 0.25], ["Cs", "4c", 0, 0.3182, 0.25], ["Cs", "4c", 0, 0.4541, 0.25], ["U", "4c", 0, 0.6121, 0.25], ["U", "4c", 0, 0.75, 0.25], ["U", "4c", 0, 0.8874, 0.25], ["S", "4c", 0, 0.5472, 0.25], ["S", "4c", 0, 0.6815, 0.25], ["S", "4c", 0, 0.8191, 0.25], ["S", "4c", 0, 0.9516, 0.25], ["S", "8d", 0.25, 0.25, 0], ["S", "16h", 0.246, 0.1137, 0.5039]], "relaxed_in": "r²SCAN+rVV10", "starting_structure": "a calculated one from the Alexandria database"}, "ground_state": {"method": "r²SCAN+rVV10", "program": "dft", "energy_above_hull_meV_per_atom": null}, "notes_on_the_results": {"notes": ["By their coarse meshes of k-points, the list's energies can be several meV off.", "The crystal's structure is within 0.1 Å of space group I4/mmm.", "The crystal's relaxation began in space group I4/mmm with 17 atoms in the primitive cell, and didn't keep that symmetry.", "Spins are opposed in all of the U2–U2 pairs at 5.22 Å and in all of the U1–U2 pairs at 5.24 Å. The spins form alternating (110) layers, 1.0 to 3.6 Å apart. The pairs that S bridges at over 140° are U–S–U at 5.22 Å (180°) and 5.24 Å (180°), all opposed.", "This is the lowest state found from 19 collinear starts. The list's distances and energies, per magnetic atom, are from rougher runs with fewer k-points, on the structure relaxed from parallel spins. With the full k-points, and relaxed only where that promised a gain, this state lies 14.2 meV per magnetic atom below parallel spins. Relaxing this order promised next to no gain, so its structure is the one to which the parallel start relaxed. The order that is lowest in the list has no final run to set against this one, so the pattern of the opposed spins is in doubt. The list leaves out further states, from −10.9 up. The atoms that count as magnetic here are 2/3 of the U.", "The f electrons can settle in several states here, and a plain start needn't reach the lowest. So after a first relaxation and search of the magnetic orders, the DFT code searched for it, on coarse settings and with no symmetry imposed. The r²SCAN+rVV10 structure and order were then found again, starting from that search's orbitals. A lower state may still exist, as in a larger cell. The starts and orders that this record tells of are the second search's. Each search of the orbitals was also tried with a negligible U, of 10⁻⁶ eV, which can change where it ends. The crystal isn't compared with competing phases, since their orbitals weren't searched in that way. The ground state wasn't run with spin–orbit coupling, since such a run can't be started from chosen orbitals here."]}}